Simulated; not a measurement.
{"property": "capture of carriers at a defect's level", "host": "monoclinic HfO₂", "formula": "HfO2", "space_group": "P2_1/c", "defect": "La on a site of Hf next to an interstitial Cu", "symbol": "La_Hf–Cu_i", "level": "(+2/+1)", "series": ["Capture at the levels of La_Hf–Cu_i in monoclinic HfO₂", "Capture at the (+2/+1) level of La_Hf in monoclinic HfO₂, alone and with a neighbouring defect", "Capture at the (+2/+1) level of Cu_i in monoclinic HfO₂, alone and with a neighbouring defect"], "method": "Every value is calculated by DFT, and not measured, in our plane-wave PAW DFT code. Each is under its method's name: the screened hybrid HSE06; DD-r²SCAN, which is r²SCAN with a share of 1/ε∞ = 0.22 of unscreened exact exchange; the middle-range hybrid HISS; or plain r²SCAN, whose gap is too narrow. The cell has 144 sites, on r²SCAN's lattice, with one mean-value k-point and smooth cutoffs centred on 510 eV (HSE06 and HISS) and 540 eV (DD-r²SCAN and r²SCAN). Each charge's start came from a search of many sites, shapes and spins in r²SCAN and HSE06, on an earlier build. HSE06 relaxed those starts. To find two states that a downhill path joins, one charge's structure is then given the other charge and relaxed. Each method relaxed both states at those spins, and followed each along the line through the minima, with closed shells kept unpolarised. Lower electronic states were searched for at both minima's structures, and not at the other points. The points take a looser SCF tolerance than the default, which moved a test's energy by under 0.2 meV. Where the carrier leaves its orbital on the defect, the difference of the two curves is extended as a straight line. Levels have Kumagai and Oba's correction (Phys. Rev. B 89, 195205), and count from that method's own band edges. The ions beyond the cell are added, as a second vibration that a point charge displaces, to the relaxation energies, Huang–Rhys factors, light, barriers and cross-sections. Cross-sections follow Alkauskas, Yan and Van de Walle (Phys. Rev. B 90, 075202), on each method's anharmonic curves. All take HSE06's electron–phonon coupling with the bands within 26 meV of the edge, uncorrected for the cell's charge, and a point charge's Sommerfeld factor at HSE06's harmonic mean mass. That analysis is by our own code. There is no spin–orbit coupling, dispersion term, vibrational entropy or narrowing of the gap by vibrations.", "lab_check": {"result": "This kind missed most of the marks that were set before it was compared with measurements. Only its levels passed. The figures are HSE06's, mostly for Si, Ge and GaN, and no gate oxide or silicon nitride was checked.", "levels": "Passed in HSE06 and DD-r²SCAN, and missed in the other two. 55 of 57 were found, and missed by 0.13 eV on average (10% of the gap), and by up to 0.67. DD-r²SCAN's missed by 0.13, HISS's by 0.18 and r²SCAN's by 0.28. Differences within a host missed by 0.14 eV, which is 90% of their mean size, though those over 0.2 eV had the right sign in 93% of pairs. The only three in oxides (Ga₂O₃ and ZnO) were all about 0.4 eV too shallow (34 to 71% of their depth). HSE06's gaps of GaN and AlN are 8% too narrow, and the other hybrids' 5 to 16% too wide. Oxides' gaps may be further off.", "relaxation_energies": "Missed. 20 were too large by 0.17 eV on average (53% of the measured mean), as an offset and not a factor, and the other hybrids' were larger still. In GaN about 0.07 eV of that comes from how the measured ones are defined. Changes within a host were good to 28%, and those over 0.1 eV had the right sign in 96% of pairs. Ten phonon energies were 37% too low, largely as they leave out the ions beyond the cell.", "light": "Missed. All 16 energies were too low, by 0.45 eV on average (17%; DD-r²SCAN's missed by 12% and HISS's by 11%) and by up to 1.3 in ZnO, though changes over 0.2 eV within a host all had the right sign. Ten widths in GaN were within 11% on average, but their order was unreliable.", "cross_sections": "Missed badly. 30 of 44 got a value. The 16 that release under three times their relaxation energy were off by a median factor of 10, and by up to 10⁵. The other 14 were off by a median factor of about 6,000, and by up to 10¹⁰ or more, nearly all too low, as were all 7 at attractive centres.", "barriers": "Missed. The cross-sections' own had a value for only 11, which missed by 0.02 eV on average, or as much as their size. Of the 16 classical barriers on the curves, 8 were under 0.1 eV, and the rest were 0.12 to 2.3 eV. So a high barrier or a small cross-section here doesn't show that the real capture is slow."}, "known_error": "A random sample, of 69 levels of 25 defects, was repeated in HSE06 in a cell about twice as large, at one k-point. In gaps over 2 eV the levels moved by 0.3% of the gap on average, the relaxation energies by 1.5% of their mean and the barriers by 5% of theirs. In narrower gaps those were 1.3%, 7% and 27%, the last mostly in a few cases. Cross-sections typically moved under twofold, but at worst by over 10⁵ (in Ge). By the later, fuller set of those repeats, about one in nine distances between the minima, and one in seven Huang–Rhys factors, moved by 10% or more. Searching 26 crossings in all coordinates changed their barriers by about 20% of their mean, and lowered 5 by over 0.1 eV. In a small cell, VASP's HSE06 repeated 172 sums of the two relaxation energies to 0.3% of their mean in the wider gaps, and to 0.5% in the narrower. In one more it ended in another electronic state, and was 55% higher. A barrier that rests on an extended curve is rough. Searching 61 defects again, with three times the random moves, found a lower state at 7 of their 183 stable charges (4%).", "definitions": "Q is the mass-weighted distance along the straight line from the higher charge's minimum (x = 0) to the lower's (x = 1). A charge's relaxation energy is its energy at the other's structure above its own minimum. Its phonon energy is from the cell's curvature along Q about that minimum, and its Huang–Rhys factor counts the phonons in its relaxation. A barrier on the curves is the least classical energy at which the two states meet, with the carrier at its band's edge. Tunnelling or a crossing off the line can make a real activation energy far lower, and a repulsive centre's field adds to it. Marcus's is (released − λ)²/4λ, for the mean relaxation energy λ, where the two are within twofold. A capture is inverted if it releases more than the final charge's relaxation energy. Light's energies are vertical ones, between the level and that band's edge. They're given where they lie in the gap and both charges keep the carrier on the defect, and don't show that it glows. A width is at half height, for a Gaussian. It takes one vibration along the line for all those in the cell, and so is narrower than they would give wherever soft and stiff ones both take part. A cross-section is for direct capture by many phonons alone, into one final structure, and is the coefficient over √(3kT/m), with the density-of-states mass. It leaves out capture through excited or hydrogen-like states, other vibrations, Auger capture and light, so a real one can be far larger. The carrier is taken to be in its band, though many oxides trap holes by themselves. A host's atom between the sites, with an empty site beside it, has sometimes just swung aside by about 1 Å, with its bonds whole. A small v is a vacancy.", "notes_with_values_in_HSE06_unless_they_name_another_method": ["In this host HSE06 traps a hole with no defect, about 0.11 eV from its band's edge. So a defect binds one only by as much as its level is deeper than that.", "Some of these results are doubtful; see the notes after them."], "band_gap_eV": {"HSE06": 5.72, "DD-r²SCAN": 6.58, "HISS": 6.58, "r²SCAN": 4.59}, "level_above_valence_band_eV": {"HSE06": 0.97, "DD-r²SCAN": 1.29, "HISS": 1.27, "r²SCAN": 0.63}, "distance_between_the_minima_u½Å": {"HSE06": 2.05, "DD-r²SCAN": 2.05, "HISS": 2.05, "r²SCAN": 1.97}, "longest_move_of_an_atom_Å": {"HSE06": 0.11, "DD-r²SCAN": 0.11, "HISS": 0.12, "r²SCAN": 0.11}, "part_of_each_relaxation_energy_from_ions_beyond_the_cell_eV": 0.28, "states": [{"charge": 2, "net_spin_μB": 0, "structure_in_HSE06": "One Cu lies between the sites, with 4 O at 1.78 to 1.81 Å and 2 Hf at 2.58 to 2.62 Å. One La lies on a 7-fold site of Hf, with 7 O at 2.24 to 2.47 Å. Those two atoms are 3.88 Å apart.", "relaxation_energy_eV": {"HSE06": 1.02, "DD-r²SCAN": 1.06, "HISS": 1.13, "r²SCAN": 0.82}, "phonon_energy_meV": {"HSE06": 40, "DD-r²SCAN": 41, "HISS": 43, "r²SCAN": 37}, "Huang_Rhys_factor": {"HSE06": 21.0, "DD-r²SCAN": 22.0, "HISS": 23.0, "r²SCAN": 18.0}}, {"charge": 1, "net_spin_μB": 1, "structure_in_HSE06": "One Cu lies between the sites, with 4 O at 1.87 to 1.92 Å and 2 Hf at 2.55 to 2.57 Å. One La lies on a 7-fold site of Hf, with 7 O at 2.25 to 2.44 Å. Those two atoms are 3.88 Å apart.", "relaxation_energy_eV": {"HSE06": 1.12, "DD-r²SCAN": 1.16, "HISS": 1.23, "r²SCAN": 0.97}, "phonon_energy_meV": {"HSE06": 39, "DD-r²SCAN": 40, "HISS": 42, "r²SCAN": 37}, "Huang_Rhys_factor": {"HSE06": 25.0, "DD-r²SCAN": 25.0, "HISS": 26.0, "r²SCAN": 22.0}}], "electron_capture": {"reaction": "La_Hf–Cu_i(+2) + e⁻ → La_Hf–Cu_i(+1)", "centre": "attractive", "energy_released_eV": {"HSE06": 4.75, "DD-r²SCAN": 5.29, "HISS": 5.31, "r²SCAN": 3.95}, "barrier_rests_on_an_extended_curve_in": "r²SCAN", "barrier_on_the_curves_eV": {"HSE06": "over 2.5", "DD-r²SCAN": "over 2.5", "HISS": "over 2.5"}, "Marcus's_barrier_eV": {"HSE06": "over 2.5", "DD-r²SCAN": "over 2.5", "HISS": "over 2.5", "r²SCAN": "over 2.5"}, "emitted_light_eV": {"HSE06": 3.63, "DD-r²SCAN": 4.14, "HISS": 4.08, "r²SCAN": 2.98}, "its_width_at_0_K_eV": {"HSE06": 0.58, "DD-r²SCAN": 0.59, "HISS": 0.61, "r²SCAN": 0.54}, "absorbed_light_that_frees_the_carrier_eV": {"DD-r²SCAN": 6.35, "HISS": 6.44}, "doubts_on_the_cross_section": "In HSE06 the capture releases over three times its relaxation energy, where one vibration gives far too little, and other routes usually take over. An attractive centre often captures much faster through its hydrogen-like states.", "direct_multiphonon_cross_section_at_300_K_cm²": {"HSE06": "under 1e-24", "DD-r²SCAN": "under 1e-24", "HISS": "under 1e-24", "r²SCAN": "under 1e-24"}, "in_HSE06": {"coupling_eV_per_u½Å": 0.0066, "coupling_taken_at": "La_Hf–Cu_i(+1)", "Sommerfeld_factor_at_300_K": 21.0}}, "hole_capture": {"reaction": "La_Hf–Cu_i(+1) + h⁺ → La_Hf–Cu_i(+2)", "centre": "repulsive", "energy_released_eV": {"HSE06": 0.97, "DD-r²SCAN": 1.29, "HISS": 1.27, "r²SCAN": 0.63}, "barrier_on_the_curves_eV": {"HSE06": 0.0, "DD-r²SCAN": 0.01, "HISS": 0.0, "r²SCAN": 0.01}, "Marcus's_barrier_eV": {"HSE06": 0.0, "DD-r²SCAN": 0.01, "HISS": 0.0, "r²SCAN": 0.02}, "emitted_light_eV": {"DD-r²SCAN": 0.23, "HISS": 0.14}, "absorbed_light_that_frees_the_carrier_eV": {"HSE06": 2.09, "DD-r²SCAN": 2.44, "HISS": 2.5, "r²SCAN": 1.61}, "direct_multiphonon_cross_section_at_300_K_cm²": {"HSE06": 2.2e-17, "DD-r²SCAN": 1.7e-17, "HISS": 2e-17, "r²SCAN": 1.5e-17}, "its_range_among_the_hybrids_in_decades": 0.1, "in_HSE06": {"coupling_eV_per_u½Å": 0.031, "coupling_taken_at": "La_Hf–Cu_i(+2)", "Sommerfeld_factor_at_300_K": 0.0014, "coefficient_at_300_K_cm³_per_s": 1.4e-10, "cross_section_cm²": {"150 K": 3.4e-18, "450 K": 4.6e-17}, "its_activation_energy_near_300_K_eV": 0.06}}, "agreement_between_methods": {"the_level_lies": {"in the gap's lower half": "HSE06, DD-r²SCAN, HISS and r²SCAN"}, "the_lower_barrier_on_the_curves_is": {"the hole's": "HSE06, DD-r²SCAN, HISS and r²SCAN"}, "the_electron's_capture_is": {"inverted": "HSE06, DD-r²SCAN, HISS and r²SCAN"}, "the_hole's_capture_is": {"not inverted": "HSE06 and r²SCAN", "inverted": "DD-r²SCAN and HISS"}, "range_of_λ_among_the_hybrids_as_percent_of_its_mean": 10}, "atoms_in_HSE06": {"orbital_that_takes_the_carrier": "By Löwdin's projections at x = 0.5 and one k-point, which can make like atoms differ, it has 37% on Cu1 (mostly d), 15% on O1 (mostly p), 14% on O2 (mostly p), 13% on O3 (mostly p) and 12% on O4 (mostly p), and 1% on the half of the atoms that is furthest from the defect.", "bonds_and_near_distances_that_change_most_Å_from_+2_to_+1": ["O3–Cu1 1.806 → 1.916", "O2–Cu1 1.803 → 1.908", "O1–Cu1 1.776 → 1.868", "O4–Cu1 1.808 → 1.897", "Hf4–O4 2.288 → 2.205", "Hf3–O3 2.229 → 2.159"], "columns": "atom | place at x = 0, in Å from the defect's middle | move to x = 1, in Å | moments at x = 0 and 1, in μB | Bader charges likewise", "nearest_atoms": ["La1 | 0.39 -0.04 1.90 | 0.01 -0.02 -0.01 | 0.00 0.01 | 2.21 2.20", "Cu1 | -0.39 0.04 -1.90 | -0.02 -0.01 -0.01 | 0.00 0.64 | 1.24 1.08", "O1 | -0.41 -0.77 -0.32 | -0.01 -0.06 0.07 | 0.00 0.09 | -1.19 -1.31", "O2 | 0.11 -1.52 -2.65 | 0.05 -0.09 -0.05 | 0.00 0.09 | -1.21 -1.32", "O3 | -0.80 1.60 -1.10 | -0.03 0.09 0.05 | 0.00 0.09 | -1.22 -1.33", "O4 | -0.34 0.86 -3.51 | -0.01 0.03 -0.08 | 0.00 0.07 | -1.23 -1.33", "O5 | -0.73 -1.86 2.57 | 0.00 0.00 0.02 | 0.00 0.00 | -1.35 -1.34", "O6 | -1.53 1.05 1.44 | -0.03 -0.06 0.07 | 0.00 0.00 | -1.35 -1.35", "O7 | 1.25 1.47 3.40 | 0.00 0.00 0.00 | 0.00 0.00 | -1.39 -1.40", "O8 | 1.67 1.52 0.57 | 0.00 0.00 0.00 | 0.00 0.00 | -1.39 -1.39", "O9 | 2.08 -1.36 0.74 | 0.02 0.00 0.00 | 0.00 0.00 | -1.40 -1.40", "O10 | 1.67 -1.27 3.58 | 0.00 0.00 0.01 | 0.00 0.00 | -1.40 -1.40", "Hf1 | 1.60 -0.16 -3.53 | -0.05 -0.01 0.01 | 0.00 0.00 | 2.72 2.72", "Hf2 | -2.38 0.30 -0.22 | 0.06 -0.01 0.00 | 0.00 0.00 | 2.71 2.71", "Hf3 | 0.96 2.92 -0.77 | -0.04 -0.01 0.00 | 0.00 0.00 | 2.77 2.77", "Hf4 | -1.15 0.21 -5.55 | 0.01 0.03 0.01 | 0.00 0.00 | 2.78 2.78"]}, "curves_in_HSE06": {"columns": "x | Q in u½Å | the cell's energy in eV above its own minimum, of La_Hf–Cu_i(+2) | of La_Hf–Cu_i(+1). Brackets mark a point that the curve leaves out, as one charge's electrons are changing their state there or before it, and a dash one that wasn't obtained.", "points": ["-1.63 | -3.33 | 2.622 | 6.539", "-1.23 | -2.51 | 1.419 | 4.550", "-0.83 | -1.69 | 0.617 | 2.971", "-0.42 | -0.86 | 0.153 | 1.742", "0.00 | 0.00 | 0.000 | 0.836", "0.25 | 0.51 | 0.050 | 0.462", "0.50 | 1.02 | 0.194 | 0.202", "0.75 | 1.54 | 0.424 | 0.050", "1.00 | 2.05 | 0.731 | 0.000", "1.42 | 2.91 | 1.388 | 0.133", "1.89 | 3.88 | 2.268 | 0.589", "2.39 | 4.90 | (3.240) | 1.387", "2.93 | 6.01 | (4.299) | 2.584"]}, "host_crystal": {"primitive_cell_Å": ["5.1136 0.0000 -0.0068", "0.0000 5.1816 0.0000", "-0.8647 0.0000 5.2237"], "supercell_matrix": [[-1, 2, -1], [1, 2, 1], [2, -1, -1]], "nearest_image_Å": 12.4, "means_over_directions_in_r²SCAN": {"optical_permittivity": 4.55, "static_permittivity": 17.6, "mean_longitudinal_optical_phonon_meV": 83}, "masses_of_one_band_and_valley_in_HSE06": {"electron": {"density_of_states": 1.6, "harmonic_mean": 1.3}, "hole": {"density_of_states": 3.1, "harmonic_mean": 2.7}}}, "notes_on_the_results": {"notes_with_values_in_HSE06_unless_they_name_another_method": ["This La_Hf–Cu_i(+1) lies 0.03 eV above the lowest that was found at that charge. The level between the two charges' lowest states is at 0.94 eV from the valence band's edge."]}, "run_times": ["HSE06 relaxation and search for lower electronic states in our DFT code, 3 runs (145 atoms): 32 to 37 s each on one H100.", "HSE06 in our DFT code: both charges' relaxations, the points of both curves, and the searches for lower electronic states (145 atoms): 245 s on one H100.", "HSE06 relaxation of the perfect supercell, and band edges in the primitive cell, in our DFT code (144 atoms): 19 s on one H200.", "HSE06 electron–phonon couplings with the band edges in our DFT code (145 atoms): 165 s on one H100.", "DD-r²SCAN in our DFT code: both charges' relaxations, the points of both curves, and the searches for lower electronic states (145 atoms): 334 s on one H100.", "DD-r²SCAN relaxation of the perfect supercell, and band edges in the primitive cell, in our DFT code (144 atoms): 17 s on one H200.", "HISS in our DFT code: both charges' relaxations, the points of both curves, and the searches for lower electronic states (145 atoms): 316 s on one H100.", "HISS relaxation of the perfect supercell, and band edges in the primitive cell, in our DFT code (144 atoms): 49 s on one H200.", "r²SCAN in our DFT code: both charges' relaxations, the points of both curves, and the searches for lower electronic states (145 atoms): 1,668 s on 32 vCPUs (AMD EPYC 9755).", "r²SCAN relaxation of the perfect supercell, and band edges in the primitive cell, in our DFT code (144 atoms): 20 s on 32 vCPUs (AMD EPYC)."]}